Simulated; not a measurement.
{"formula": "LaFeAl5", "space_group": "P4/mmm", "property": "electric field gradients and quadrupole couplings", "method": {"name": "r²SCAN", "program": "dft", "known_error": "In our tests on 74 crystals, none a known magnet or with a U, 83 quadrupole couplings lay typically 10% from the measured ones, but small ones can be far off, and in four salts with nearly degenerate d orbitals Fe's Mössbauer splittings were mostly 1.6 to 3 times too large."}, "notes": ["The gradients are for atoms at rest. Vzz is the tensor's principal value of largest size. A coupling is the size of eQVzz/h, for the isotope's tabulated quadrupole moment Q (Stone, IAEA, INDC(NDS)-0833, 2021). A site's number counts its element's sites in the structure's order.", "The gradients are those of the magnetic state, whose order, uneven filling of the orbitals or slight distortion can give a site a gradient or an asymmetry that the structure's symmetry forbids. Where it makes a site's atoms differ, the largest is given. An NQR line leaves out the hyperfine field of that order, which would split it.", "The remaining notes are on the crystal's structure and ground state.", "r²SCAN puts the magnetic metals Cr, Fe and Co too low in energy beside many of their compounds, so one that has been made can seem unstable, most of all where that element is among its competing phases.", "r²SCAN can give a metal moments that are too large, or that the real one lacks, and can choose the wrong order."], "caution": "Some of these results are doubtful; see the notes after them.", "structure": {"cell": {"a": 4.33, "c": 7.107}, "sites": [["La", "1a", 0, 0, 0], ["Fe", "1b", 0, 0, 0.5], ["Al", "1c", 0.5, 0.5, 0], ["Al", "4i", 0, 0.5, 0.3173]], "relaxed_in": "r²SCAN", "starting_structure": "a calculated one from the Alexandria database"}, "values": {"sites": {"La": {"Vzz_1e21_V_per_m2": 0.11, "asymmetry": 0.0, "isotope": "139La", "quadrupole_coupling_size_MHz": 0.537, "highest_NQR_line_MHz": 0.115}, "Fe": {"Vzz_1e21_V_per_m2": 0.94, "asymmetry": 0.0}, "Al1": {"Vzz_1e21_V_per_m2": 2.01, "asymmetry": 0.0, "Vzz_axis": "along c", "isotope": "27Al", "quadrupole_coupling_size_MHz": 7.14, "highest_NQR_line_MHz": 2.14}, "Al2": {"Vzz_1e21_V_per_m2": 4.19, "asymmetry": 0.41, "Vzz_axis": "at right angles to c", "isotope": "27Al", "quadrupole_coupling_size_MHz": 14.8, "highest_NQR_line_MHz": 4.31}}}, "ground_state": {"method": "r²SCAN", "program": "dft", "energy_above_hull_meV_per_atom": 139, "magnetic_order": "antiferromagnetic"}, "notes_on_the_results": {"notes": ["By Löwdin's projections, Al1's p orbital along the axis of Vzz holds 0.62 electrons, and the two across it 0.69 each on average; Al2's p orbital along the axis of Vzz holds 0.55 electrons, and the two across it 0.77 each on average. These counts move charge from anions to cations, so they compare only between sites with like neighbours, and to about 0.03 electron. In our tests such counts followed large changes of a gradient, but not always those of about 10%.", "At La and Fe, a coarser mesh of k-points may change the gradient by up to a quarter, or by 0.04 × 10²¹ V/m² where it is small."]}, "run_times": {"this_property": ["r²SCAN single point with electric field gradients, 2 runs (14 atoms, spin-polarised): 27 s (392 k-points) and 75 s (864 k-points) on 16 vCPUs (Intel Xeon).", "r²SCAN single point (14 atoms, 392 k-points, spin-polarised): 25 s on 16 vCPUs (Intel Xeon).", "Together these used 34 vCPU-minutes."]}}